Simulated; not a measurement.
{"formula": "Rb2KF3", "space_group": "Immm", "property": "refractive index and optical absorption", "method": {"name": "r²SCAN by independent particles, moved to HSE06's gap, without excitons, local fields, phonons or spin–orbit coupling", "program": "dft", "known_error": "In our tests on 54 crystals with direct gaps over 1.2 eV, it missed the refractive index measured below the gap by 3% on average, while Abbe numbers were about a quarter too high, and absorption near the edge was often only half the measured."}, "notes": ["The onsets rest on HSE06's gap, which is too narrow in such halides, and leave out excitons, which lower a real edge and so take back part of that error. In our tests on five, that gap lay from 1.5 eV under the measured edge of absorption to 0.3 above it.", "The remaining notes are on the crystal's structure and ground state.", "The gap of a halide in r²SCAN is typically 25 to 35% too narrow, by our tests."], "structure": {"cell": {"a": 3.901, "b": 5.544, "c": 11.75}, "sites": [["Rb", "4i", 0, 0, 0.3325], ["K", "2a", 0, 0, 0], ["F", "2d", 0.5, 0, 0.5], ["F", "4j", 0.5, 0, 0.1567]], "relaxed_in": "r²SCAN", "starting_structure": "a calculated one from the Alexandria database"}, "values": {"refractive_index_at_long_wavelengths": 1.42, "electronic_permittivity": 2.02, "refractive_index_at_589_nm": 1.43, "birefringence_at_long_wavelengths": 0.001, "birefringence_at_589_nm": 0.001, "abbe_number": 95, "onset_of_direct_absorption_at_1_per_μm_eV": 7.89, "onset_above_band_gap_eV": 0.1, "onset_of_direct_absorption_at_10_per_μm_eV": 8.78, "direct_absorption_at_589_nm_per_μm": 0, "efficiency_of_an_ideal_solar_cell_0.5_μm_thick_by_direct_absorption_percent": 0.0}, "ground_state": {"method": "r²SCAN", "program": "dft", "energy_above_hull_meV_per_atom": 6, "magnetic_order": "none"}, "notes_on_the_results": {"notes": ["Every transition is moved up by 1.29 eV, which makes the least direct gap 7.79 eV, as in HSE06. That is also its band gap, to within 0.02 eV.", "The transition across r²SCAN's least direct gap, at Γ, is forbidden or nearly so: its Kane energy 2|p|²/m is under 0.01 eV. The first transition at that point whose mean Kane energy is 1 eV or more lies 0.09 eV higher.", "The polarisations' onsets lie close together: their spread, from where one reaches 1 per μm to where all do, is 0.01 eV.", "Up to 15 eV, the mean ε₂, smoothed by 0.1 eV, has peaks of 1.5 at 11.9 eV and 1.4 at 13.5 eV."]}, "run_times": {"this_property": ["HSE06 single point with band energies (6 atoms, 48 k-points, bands at 3 k-points): 7 s on 16 vCPUs (Intel Xeon).", "r²SCAN single point with independent-particle optics (6 atoms, 128 k-points, 51 bands, k·p interpolation between the k-points): 25 s on 4 vCPUs (Intel Xeon).", "r²SCAN single point with independent-particle optics (6 atoms, 128 k-points, 1 k-point for the optics, 17 empty bands): 4 s on 4 vCPUs (AMD EPYC).", "Together these used 3.8 vCPU-minutes."]}}